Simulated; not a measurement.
{"formula": "Sc2OSe2", "space_group": "C2/m", "property": "band gap", "method": {"name": "HSE06, without phonons or spin–orbit coupling, but for the values that name the coupling", "program": "dft", "known_error": "In our tests on 150 semiconductors to which it gave 1 to 4 eV, HSE06 missed the measured gap by 0.3 eV on average, and was up to about 1 eV too narrow in ionic ones."}, "notes": ["In our tests on 16 gaps under 4 eV, HSE06 with the coupling was 0.2 eV narrower than measured on average, and it can be 1 eV narrower in an ionic crystal.", "Coordinates of k are in the reciprocal axes of the conventional cell."], "structure": {"cell": {"a": 11.836, "b": 5.41, "c": 7.361, "beta": 120.63}, "sites": [["Sc", "4i", 0.0246, 0, 0.3163], ["Sc", "4i", 0.3079, 0, 0.8802], ["O", "4i", 0.1269, 0, 0.6318], ["Se", "4i", 0.1805, 0, 0.1093], ["Se", "4i", 0.4601, 0, 0.7164]], "relaxed_in": "r²SCAN", "starting_structure": "a calculated one from the Alexandria database"}, "values": {"band_gap_eV": 1.97, "gap_type": "indirect", "valence_top_at": "Γ", "conduction_bottom_at": "zone-boundary point k = (1, 0, 0)", "least_direct_gap_eV": 2.48, "least_direct_gap_at": "Γ", "band_gap_with_spin_orbit_eV": 1.9}, "ground_state": {"method": "r²SCAN", "program": "dft", "energy_above_hull_meV_per_atom": 44, "band_gap_eV": 1.41, "magnetic_order": "none"}, "notes_on_the_results": {"notes": ["The gap with spin–orbit coupling is HSE06's, less the 0.07 eV that the coupling takes from the gap in r²SCAN on this structure."]}, "run_times": {"this_property": ["HSE06 single point with band energies (10 atoms, 75 k-points, bands at 3 k-points): 21 s on 16 vCPUs (AMD EPYC).", "r²SCAN+SOC single point with band energies (10 atoms, 45 k-points, with a search for the band edges over many further k-points): 14 s on 16 vCPUs (AMD EPYC).", "Together these used 9.3 vCPU-minutes.", "Of these, the runs added for a study of the band edges with spin–orbit coupling (methods run: r²SCAN+SOC) used 3.7 vCPU-minutes.", "A calculation may also rest on runs that weren't added for it."]}}